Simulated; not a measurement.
{"formula": "ScInSe2", "space_group": "R3m", "property": "point defect", "of": {"defect": "In on Sc's site"}, "method": {"name": "HSE06 supercell at one k-point, with the atoms held where r²SCAN+rVV10 left them after a search in PBEsol, and corrected for its size", "program": "VASP 6.6.1, with our DFT code for the band gap and the permittivities, and pydefect 0.10.1 for the correction", "known_error": "This sort of defect wasn't checked systematically, but donors' levels deeper than 0.1 eV were 0.3 eV from measured ones on average, and anion vacancies' 0.5 eV; those tests had no host whose gap r²SCAN closes."}, "notes": ["An electron that might trap itself beside it wasn't sought. Only the nearest neighbours are listed, so longer bonds may be left out."], "caution": "Some of these results are doubtful; see the notes after them.", "structure": {"cell": {"a": 3.869, "c": 23.192}, "sites": [["Sc", "3a", 0, 0, 0], ["In", "3a", 0, 0, 0.168], ["Se", "3a", 0, 0, 0.3999], ["Se", "3a", 0, 0, 0.6007]], "relaxed_in": "r²SCAN+rVV10", "starting_structure": "a calculated one from the Alexandria database"}, "values": {"host_band_gap_eV": 0.4}, "ground_state": {"method": "r²SCAN+rVV10", "program": "our DFT code", "energy_above_hull_meV_per_atom": 46, "magnetic_order": "none"}, "notes_on_the_results": {"notes": ["Charges from +2 to −2 were calculated, in a supercell of 48 atoms whose images lie 11.2 Å apart. There, at one mean-value k-point, away from Γ, VASP relaxed 16 defect structures with PBEsol, and then, with r²SCAN+rVV10, the best at each charge that the defect held. A relaxation stops, often at its first step in the second functional, once it is predicted to gain under 4 meV more in the first or 8 meV in the second, and that gain is counted. One that runs out of steps may have up to 50 meV left. The size correction (after Kumagai and Oba) uses a static permittivity of 31 to 83 by axis. That permittivity may not be converged.", "VASP then ran HSE06 on three of the defect's structures and on the perfect cell, with the atoms held. Those are the states that were stable in r²SCAN or might become so, and the hybrid hasn't tested any other charge. The valence-band top is the perfect cell's highest level, moved by r²SCAN's step from its k-point to the true top, and the gap of 0.4 eV is HSE06's by our DFT code.", "The study in r²SCAN has these doubts. At a charge of −2, but for the move of the conduction-band bottom to HSE06's, electrons are bound hardly more deeply than in the perfect crystal, if at all, and may lie on the host. So that charge isn't counted. Whether a charge more negative than 0 is stable isn't known, since that turns on an energy that this method can't give. The hybrid ran only on its structures, so a level beside a charge of −2 isn't settled here either.", "As the Fermi level rises through the gap, the defect's charge seems to go from 0 to −2. (0/−2) isn't settled, and came out 0.39 eV above the valence-band top and 0.00 eV below the conduction-band bottom. It takes more than one electron at once (negative U), and there the charge −1 lies 0.17 eV higher. No positive state was found to be stable in the gap.", "Counting from the valence-band top, the study from r²SCAN+rVV10's energies, in the same gap, has (0/−2) unsettled at 0.25 eV. Not all of that study's levels are settled.", "At a charge of 0, it has 6 Se at 2.74 to 2.78 Å, where Sc had 6 Se at 2.71 Å. At a charge of −2, it has 6 Se at 2.73 to 2.80 Å, where Sc had 6 Se at 2.71 Å.", "That near the conduction-band bottom, and at so high a charge, (0/−2) may not lie in the gap at all, given the error of the correction for the cell's size.", "The remaining notes are on the crystal's structure and ground state.", "Another structure of this formula, one built by analogy with a form of TlScSe₂, in space group R-3m, lies 10 meV per atom below the crystal.", "In r²SCAN+rVV10, a gap as narrow as this crystal's is often half the real one, or less."]}, "run_times": {"this_property": ["Our DFT code, r²SCAN single point, 3 runs (4 atoms): from 7 s (100 k-points) to 36 s (2,646 k-points) on 4 vCPUs (AMD EPYC), summing to 52 s.", "Our DFT code, r²SCAN single point with band energies, 3 runs (4 atoms, 256 k-points): from 11 s (bands at 19 k-points) to 20 s (bands at 151 k-points) on 4 vCPUs (AMD EPYC), summing to 43 s.", "Our DFT code, HSE06 single point with band energies (4 atoms, 196 k-points, bands at 2 k-points): 53 s on 16 vCPUs (AMD EPYC).", "Our DFT code, r²SCAN single point with band energies (4 atoms, 256 k-points, bands at 4 k-points): 7 s on 4 vCPUs (AMD EPYC).", "Our DFT code, r²SCAN DFPT Γ-point phonons, permittivity and Born charges with their ground state (4 atoms, 256 k-points, 500-point k-mesh for the density and further k-points of its own for the field's response): 35 s on 16 vCPUs (AMD EPYC).", "Our DFT code, r²SCAN DFPT Γ-point phonons with their ground state (4 atoms, 1,323 k-points): 27 s on 16 vCPUs (AMD EPYC).", "pydefect, finite-size charge corrections, 17 runs: 2 to 3 s each on 4 vCPUs, summing to 45 s.", "Its runs, timed or not, include those on the perfect crystal, and the semilocal search for the defect's structures."]}}